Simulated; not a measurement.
{"property": "core-level binding energies and their shifts (XPS)", "surface": "bare Si(100), with buckled dimers (p(2×2))", "species": "Pt(MeCp)Me3 (trimethyl(methylcyclopentadienyl)platinum), after a reaction on the surface. It is split into C8H13Pt (bonded to the surface's Si) and CH3 (bonded to the surface's Si). Within the adsorbate 4 Pt–C bonds opened.", "structure_from": "r²SCAN+rVV10 in our DFT code relaxed it, after a search with a learned potential. That search was for the whole adsorbate and met this product on the way, so other products may lie lower, and the barrier to it wasn't calculated. In that functional it lies at -4.26 eV from the clean slab and the free adsorbate.", "series": ["Core levels of the products of the adsorption of Pt(MeCp)Me3 on the bare (100) faces of group IV, changing the crystal", "Core levels of the products of the adsorption of Pt(MeCp)Me3 on Si(100), changing how the surface is ended"], "slab": "The slab was cut from the bulk crystal, with 7 atomic layers and an H-capped back. The lowest 2 layers and their H are held. Here its cell has 56 Si, 32 H, Pt and 9 C in all, on 1.18 nm², which makes 0.85 of the added species per nm². The p(2×2) buckling stands in for the real face's closely related c(4×2).", "definition": "A binding energy is the energy that takes one electron out of that atom's core shell, with the other electrons relaxed and the nuclei held, as in the main line of an X-ray photoelectron spectrum (XPS). It counts from the clean face's vacuum level, with the substrate's own lines held where they are on the clean face, as spectra are aligned in practice. A measured spectrum counts from the sample's Fermi level, and so lies several eV lower, so it's the distances between the lines here, the substrate's included, that compare with one. A shift is this line less the other, so that a positive one is a higher binding energy. Its initial-state part is the change in the depth of the shell's Kohn–Sham level without a hole, and its final-state part is the rest, which is negative where the hole is better screened. Satellites, multiplets and vibrations are left out.", "method": "Plane-wave PAW DFT in VASP 6.6.1, in r²SCAN, HSE06 and PBEsol, all on that one structure, with a cutoff of 450 eV, real-space projectors, Gaussian smearing of 0.05 eV, a shifted 2×2 mesh, and the Coulomb kernel cut off across the vacuum. The PAW files are Si_GW, H, Pt and C. Each energy is the difference of two self-consistent total energies, with and without the hole (ΔSCF). The hole is spherical and has no spin, and the rest of the core is frozen. The runs have no spin. The electron leaves the slab. Our own classical correction turns the thin slab, with a hole in every cell, into a thick solid with one hole. It treats the hole as a charge in a layered dielectric (after Komsa and Pasquarello, Phys. Rev. Lett. 110, 095505, 2013), whose permittivity is the slab's own answer to a field in r²SCAN. With a hole the bands' fillings are held, with few or no empty bands, so VASP's warnings of too few bands and of their order are expected. The energy is minimised until a step gains under 3 meV, or for at most 16 steps (twice, if those still gain over 30), in PBEsol from the ground state's orbitals, and then in each other functional from the last one's. That aims at the state which grows out of the ground state, though where the hole pulls an empty level down, electrons can drift into it. HSE06 took one point of that mesh, plus r²SCAN's change from there to the whole mesh. Charges are Bader's, from critic2, and count the hole's own. They're only a rough guide to a shift, since a hole makes its atom's basin swell, and the border between two atoms of one element moves easily. So a species' gain of Bader electrons overstates what the hole draws from the slab, most of all where its atom is bonded to the surface. A bond here is a distance within about 0.4 Å of the sum of two covalent radii.", "scale": "The calculation gives only differences, so each functional is made to match one measured line of each element, which no shift depends on: Pt 4f7/2 at 71.07 eV from the Fermi level in platinum (as given by NIST Technical Note 1289), with HSE06 made to match r²SCAN on Pt(MeCp)Me3 gas instead; C 1s at 290.84 eV in CH4 gas (as given by Wang and Chong, 2025); Si 2p3/2 at 107.1 eV in SiH4 gas (our estimate from the 107.3 eV that Ozaki et al., 2016 give for Si 2p, which we take for the doublet's centre). ", "known_errors": "Our lab check was on bare and ended faces of Si, Ge, diamond and SiC, small organic molecules on Si and Ge, and bare III–V faces. r²SCAN missed 31 measured shifts between two lines of one element in one sample by 0.12 eV on average, or 25% of their mean size (HSE06 by 0.12 eV and PBEsol by 0.14 eV), and by 0.6 at most, and had the right sign in 24 of the 25 of 0.2 eV or more. It missed 6 distances between lines of unlike elements by 0.17 eV on average, or 0.06% (HSE06 by 0.16 eV and PBEsol by 0.24 eV), and by 0.3 at most. In a change of those from one species or surface to another it missed by 0.23 eV, or 25% of the changes' mean size. That met our own marks. It had no case like this one, with such a species on this sort of substrate, so these values' errors may be larger. A transition metal's own line in a compound is less sure: r²SCAN missed 6 measured shifts of Ti, Cr, Fe and Co between gases by 0.45 eV on average, or 18% (HSE06 by 0.30 eV). The scale of Pt is set in a metallic crystal, and carries over to other materials less well. On such scales r²SCAN's binding energies of gases were off from measurements by -0.1 to +0.1 eV for Sn, -1.2 to -0.3 eV for Ti, -1.1 to -0.3 eV for Cr, +0.3 to +0.4 eV for Fe and +0.2 to +0.9 eV for Co (at most 0.3%), and no other element was tested. A distance between such a line and another element's has that error too, and shifts between like compounds should be surer. On the molecules by which we chose the PAW files, r²SCAN's shifts differed on average from those of all-electron PySCF, whose whole core relaxes, by 0.03 eV for Pt (2%; 3 molecules; 0.05 eV in the final-state part alone), 0.05 eV for C (1%; 10 molecules; 0.03 eV in the final-state part alone) and 0.18 eV for Si (7%; 6 molecules; 0.11 eV in the final-state part alone). In tests on a few insulators and semiconductors, a line moved by 0.03 eV on average and 0.16 at most with the holes twice as far apart, at the same coverage (21 holes, in PBEsol); by 0.03 eV on average and 0.10 at most with a thicker slab (9 holes, in PBEsol); by 0.01 eV on average and 0.08 at most with a finer k-mesh (15 holes, in PBEsol); by 0.03 eV on average and 0.13 at most with a cutoff of 600 eV and exact projectors (9 holes, in r²SCAN). No shift of a surface species from a free molecule was checked against measurements, and such a one also has the error of the face's vacuum level. The lines are for this coverage, and include the field of the species in the other cells. In three PBEsol tests outside metals, a quarter of the coverage moved a line by 0.14 to 0.37 eV, or 14 to 27% of the species' change to the vacuum level. A line also depends on its structure: bonds 0.02 Å shorter moved one molecule's Hf 4f by 0.22 eV.", "substrate": {"about": "Its own lines are of a hole on one atom near the clean slab's middle, which is only 4 Å under its outermost atoms, moved by their initial-state shifts to the mean of that element's atoms there.", "binding_energy_eV": {"Si 2p3/2": {"r²SCAN": 104.24, "HSE06": 104.29, "PBEsol": 104.34}}, "standard_deviation_of_those_atoms'_levels_in_r²SCAN_eV": {"Si": 0.17}, "electronic_permittivity_in_the_slab's_middle_in_r²SCAN": 12.3, "change_of_the_vacuum_level_from_the_clean_face's_in_r²SCAN_eV": -0.95}, "lines": [{"line": "Pt 4f7/2", "atom": "Pt1", "which_is": "Pt in C2H6Pt, bonded to 2 C, and to 2 Si of the surface", "atoms_like_it_with_itself": 1, "bond_lengths_ang": {"C": [2.06, 2.1], "surface Si": [2.37, 2.51]}, "height_over_the_clean_face's_outermost_heavy_atom_ang": 1.5, "binding_energy_eV": {"r²SCAN": 77.82, "HSE06": 77.7, "PBEsol": 77.42}, "shifts": [{"from": "free Pt(MeCp)Me3's Pt bonded to 8 C", "eV": {"r²SCAN": -1.17, "HSE06": -1.29, "PBEsol": -1.28}, "initial-state_part_in_r²SCAN_eV": 0.93, "final-state_part_in_r²SCAN_eV": -2.1}], "in_r²SCAN": {"bader_charge_without_and_with_the_hole_e": [-0.25, -0.15], "species'_gain_of_bader_electrons_with_the_hole": 0.5, "correction_for_the_hole's_images_already_included_eV": 2.57}}, {"line": "C 1s", "atom": "C2", "which_is": "C in CH3, bonded to 3 H, and to Si of the surface", "atoms_like_it_with_itself": 1, "bond_lengths_ang": {"H": [1.09, 1.09, 1.09], "surface Si": [1.9]}, "height_over_the_clean_face's_outermost_heavy_atom_ang": 1.4, "binding_energy_eV": {"r²SCAN": 289.1, "HSE06": 289.09, "PBEsol": 289.06}, "shifts": [{"from": "free Pt(MeCp)Me3's C bonded to 3 H and Pt", "eV": {"r²SCAN": -0.18, "HSE06": -0.2, "PBEsol": -0.32}, "initial-state_part_in_r²SCAN_eV": 1.14, "final-state_part_in_r²SCAN_eV": -1.32}], "in_r²SCAN": {"bader_charge_without_and_with_the_hole_e": [-0.7, -1.42], "species'_gain_of_bader_electrons_with_the_hole": 0.25, "correction_for_the_hole's_images_already_included_eV": 2.65}}, {"line": "C 1s", "atom": "C3", "which_is": "C in C6H7, bonded to 3 C, and to Si of the surface", "atoms_like_it_with_itself": 1, "bond_lengths_ang": {"C": [1.48, 1.49, 1.53], "surface Si": [1.98]}, "height_over_the_clean_face's_outermost_heavy_atom_ang": 1.6, "binding_energy_eV": {"r²SCAN": 289.84, "HSE06": 289.89, "PBEsol": 289.88}, "shifts": [{"from": "free Pt(MeCp)Me3's C bonded to 3 C and Pt", "eV": {"r²SCAN": -0.69, "HSE06": -0.75, "PBEsol": -0.8}, "initial-state_part_in_r²SCAN_eV": 0.81, "final-state_part_in_r²SCAN_eV": -1.5}], "in_r²SCAN": {"bader_charge_without_and_with_the_hole_e": [-0.48, -1.35], "species'_gain_of_bader_electrons_with_the_hole": 0.31, "correction_for_the_hole's_images_already_included_eV": 2.71}}, {"line": "C 1s", "atom": "C4", "which_is": "C in C2H6Pt, bonded to 3 H and Pt", "atoms_like_it_with_itself": 2, "bond_lengths_ang": {"H": [1.09, 1.09, 1.09], "Pt": [2.1]}, "height_over_the_clean_face's_outermost_heavy_atom_ang": 2.8, "binding_energy_eV": {"r²SCAN": 288.69, "HSE06": 288.7, "PBEsol": 288.71}, "shifts": [{"from": "free Pt(MeCp)Me3's C bonded to 3 H and Pt", "eV": {"r²SCAN": -0.59, "HSE06": -0.59, "PBEsol": -0.67}, "initial-state_part_in_r²SCAN_eV": 1.25, "final-state_part_in_r²SCAN_eV": -1.84}], "in_r²SCAN": {"bader_charge_without_and_with_the_hole_e": [-0.14, -1.07], "species'_gain_of_bader_electrons_with_the_hole": 0.51, "range_of_the_like_atoms'_initial-state_shifts_from_this_one_eV": [0.0, 0.3], "correction_for_the_hole's_images_already_included_eV": 2.82}}, {"line": "C 1s", "atom": "C5", "which_is": "C in C6H7, bonded to 3 H and C", "atoms_like_it_with_itself": 1, "bond_lengths_ang": {"H": [1.09, 1.09, 1.09], "C": [1.53]}, "height_over_the_clean_face's_outermost_heavy_atom_ang": 1.6, "binding_energy_eV": {"r²SCAN": 290.11, "HSE06": 290.12, "PBEsol": 289.98}, "shifts": [{"from": "free Pt(MeCp)Me3's C bonded to 3 H and C", "eV": {"r²SCAN": -0.7, "HSE06": -0.71, "PBEsol": -0.82}, "initial-state_part_in_r²SCAN_eV": 1.08, "final-state_part_in_r²SCAN_eV": -1.78}], "in_r²SCAN": {"bader_charge_without_and_with_the_hole_e": [-0.03, -1.08], "species'_gain_of_bader_electrons_with_the_hole": 0.2, "correction_for_the_hole's_images_already_included_eV": 2.75}}, {"line": "C 1s", "atom": "C6", "which_is": "C in C6H7, bonded to H and 2 C", "atoms_like_it_with_itself": 4, "bond_lengths_ang": {"H": [1.08], "C": [1.36, 1.48]}, "height_over_the_clean_face's_outermost_heavy_atom_ang": 2.1, "doubt": "Its energy was slow to settle, probably as electrons drifted into a level that the hole pulls down. So every functional's value may include some or all of that transfer, and a measured line may be split, or lie higher. ", "binding_energy_eV": {"r²SCAN": 289.36, "HSE06": 289.44, "PBEsol": 289.34}, "shifts": [{"from": "free Pt(MeCp)Me3's C bonded to H, 2 C and Pt (the mean of 2 such atoms, at 289.99 eV in r²SCAN)", "eV": {"r²SCAN": -0.63, "HSE06": -0.65, "PBEsol": -0.77}, "initial-state_part_in_r²SCAN_eV": 0.99, "final-state_part_in_r²SCAN_eV": -1.62}], "in_r²SCAN": {"bader_charge_without_and_with_the_hole_e": [-0.17, -1.2], "species'_gain_of_bader_electrons_with_the_hole": 0.31, "range_of_the_like_atoms'_initial-state_shifts_from_this_one_eV": [-0.17, 0.4], "correction_for_the_hole's_images_already_included_eV": 2.77}}, {"line": "Si 2p3/2", "atom": "Si7", "which_is": "surface Si bonded to 3 Si, and to Pt of the species", "atoms_like_it_with_itself": 1, "bond_lengths_ang": {"Si": [2.34, 2.39, 2.39], "species Pt": [2.51]}, "height_over_the_clean_face's_outermost_heavy_atom_ang": -0.2, "binding_energy_eV": {"r²SCAN": 103.72, "HSE06": 103.77, "PBEsol": 103.9}, "shifts": [{"from": "the substrate's own line", "eV": {"r²SCAN": -0.52, "HSE06": -0.52, "PBEsol": -0.44}, "initial-state_part_in_r²SCAN_eV": -0.47, "final-state_part_in_r²SCAN_eV": -0.05}], "in_r²SCAN": {"bader_charge_without_and_with_the_hole_e": [0.25, -1.11], "correction_for_the_hole's_images_already_included_eV": 2.48}}, {"line": "Si 2p3/2", "atom": "Si8", "which_is": "surface Si bonded to 3 Si, and to Pt of the species", "atoms_like_it_with_itself": 1, "bond_lengths_ang": {"Si": [2.34, 2.42, 2.43], "species Pt": [2.37]}, "height_over_the_clean_face's_outermost_heavy_atom_ang": -0.3, "binding_energy_eV": {"r²SCAN": 104.8, "HSE06": 104.95, "PBEsol": 104.86}, "shifts": [{"from": "the substrate's own line", "eV": {"r²SCAN": 0.56, "HSE06": 0.66, "PBEsol": 0.52}, "initial-state_part_in_r²SCAN_eV": 0.64, "final-state_part_in_r²SCAN_eV": -0.08}], "in_r²SCAN": {"bader_charge_without_and_with_the_hole_e": [0.39, -0.77], "correction_for_the_hole's_images_already_included_eV": 2.47}}, {"line": "Si 2p3/2", "atom": "Si9", "which_is": "surface Si bonded to 3 Si, and to C of the species", "atoms_like_it_with_itself": 2, "bond_lengths_ang": {"Si": [2.34, 2.35, 2.42], "species C": [1.9]}, "height_over_the_clean_face's_outermost_heavy_atom_ang": -0.3, "binding_energy_eV": {"r²SCAN": 104.47, "HSE06": 104.53, "PBEsol": 104.53}, "shifts": [{"from": "the substrate's own line", "eV": {"r²SCAN": 0.23, "HSE06": 0.24, "PBEsol": 0.19}, "initial-state_part_in_r²SCAN_eV": 0.06, "final-state_part_in_r²SCAN_eV": 0.17}], "in_r²SCAN": {"bader_charge_without_and_with_the_hole_e": [0.83, -0.66], "range_of_the_like_atoms'_initial-state_shifts_from_this_one_eV": [0.0, 0.23], "correction_for_the_hole's_images_already_included_eV": 2.48}}], "agreement_of_the_functionals": {"shifts_whose_sign_they_agree_on": 9, "shifts_whose_sign_they_disagree_on": 0, "their_mean_span": "0.11 eV, or 19% of the shifts' mean size"}, "clean_face's_top_atoms'_binding_energies_in_r²SCAN_eV": ["Si bonded to 3 Si, 0.0 Å deep: 103.74", "Si bonded to 4 Si, 1.5 Å deep: 104.27", "Si bonded to 3 Si, 0.7 Å deep: 104.46"], "structure": {"about": "In Å, with z along the outward normal. The atoms with lines are numbered, and the rest of the species and the slab's nearest atoms follow.", "cell_ang": [[10.872, 0.0, 0.0], [0.0, 10.872, 0.0], [0.0, 0.0, 24.0]], "atoms": ["Pt1 0.00 0.00 0.00", "C2 -4.09 1.11 -0.08", "C3 -0.81 3.56 0.12", "C4 -1.26 -0.99 1.35", "C5 -1.93 4.60 0.14", "C6 0.51 3.96 0.66", "Si7 1.29 1.39 -1.65", "Si8 -1.37 -0.81 -1.77", "Si9 -3.29 0.66 -1.74", "C -1.08 2.27 0.82", "C 0.00 1.97 1.63", "C 0.99 3.01 1.50", "H 1.02 4.87 0.37", "H -2.20 4.86 1.17", "H -2.83 4.23 -0.36", "H -1.62 5.51 -0.37", "H -2.04 1.80 0.84", "H 0.04 1.17 2.35", "H 1.96 3.00 1.97", "H -3.96 2.16 0.19", "H -5.17 0.93 -0.18", "H -3.73 0.48 0.74", "H -1.88 -0.27 1.89", "H -0.60 -1.50 2.06", "H -1.92 -1.75 0.91", "C 1.05 -1.76 -0.18", "H 1.80 -1.69 0.61", "H 0.42 -2.63 -0.01", "H 1.55 -1.85 -1.14", "Si -0.35 3.13 -1.75", "Si -4.96 -0.41 -2.99", "Si 0.36 -0.12 -3.19", "Si -2.24 2.38 -2.97", "Si 3.07 2.48 -2.83", "Si -2.24 -2.83 -2.80", "Si 3.29 7.88 -2.95", "Si 1.80 -1.66 -4.25", "Si 2.53 5.80 -2.20", "Si 0.46 5.03 -2.92", "Si 4.95 8.83 -1.54", "Si -1.01 1.14 -4.55", "Si -3.59 -1.63 -4.42", "Si 5.72 5.18 -2.91"]}, "run_times": ["the ground state of a slab in VASP, in PBEsol and then r²SCAN, with its answer to a field (98 atoms): 447 s on 16 vCPUs (AMD EPYC).", "the ground state of a slab in VASP, in PBEsol and then r²SCAN and then HSE06 (98 atoms): 661 s on 16 vCPUs (AMD EPYC).", "a core hole of a slab in VASP, in PBEsol and then r²SCAN, 9 runs (98 atoms): 216 to 459 s each on 16 vCPUs (AMD EPYC, Intel Xeon).", "a core hole of a slab in VASP, in PBEsol and then r²SCAN and then HSE06, 9 runs (98 atoms): 401 to 495 s each on 16 vCPUs (AMD EPYC, Intel Xeon)."]}